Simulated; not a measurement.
{"series": "dissociative adsorption, as the site's atoms change (reaction: Si₂H₆(g) → SiH₃* + SiH₃*; crystal: Si₀.₅Ge₀.₅; face: (001)-2×1; cover of the other sites: H; site: the two atoms of one dimer; strain: that of growth on Si)", "what_changes": "the site's atoms", "about": "These values are gathered from the members' own records, and the series may have further members that aren't given here. A pair of members is compared in the methods that have both. The methods disagree on it if two put it in opposite orders, each by more than any stated margin, and it's otherwise too close to tell if one is within that margin. Signs are counted likewise. A percentage is null where the mean size is within the margin. Agreement between methods doesn't show that they're right.", "quantities": [{"quantity": "the barrier from the lowest earlier minimum on the surface to the saddle, in eV", "methods_and_checks": [{"for": ["at the two atoms of one dimer (bare Ge and bare Ge)", "at the two atoms of one dimer (bare Si and bare Ge)"], "about": "Plane-wave PAW DFT on slabs in the DFT code, with no zero-point terms. A learned potential proposed the structures, r²SCAN+rVV10 converged them, and any other method is a single point on those. This sort of step missed our check against measurements. Against 3 measured activation energies of hydrides' and HCl's sticking on Si(001) and Ge(001), with zero-point terms added and the lowest of our mechanisms for each, r²SCAN+rVV10 was off by 0.33 eV on average (98% of their mean size), and too low in each. On the same structures the error was 0.26 eV (77%) in HSE06-D3(BJ), 0.21 eV (62%) in rev-vdW-DF2, 0.19 eV (57%) in RPBE. An apparent activation energy of sticking is only a rough measure of the saddle's energy from the gas. RPBE has no dispersion term, so can put a state that dispersion binds, as it does a large adsorbed molecule, far too high. The methods' agreement is therefore also counted without it. A value “on a cluster” is a hybrid's on the slab, corrected to the named method on a cluster that is cut from it, and so isn't independent of that hybrid's."}, {"for": ["at the two atoms of one dimer (bare Si and bare Si)"], "about": "Plane-wave PAW DFT on slabs in the DFT code, with no zero-point terms. A learned potential proposed the structures, r²SCAN+rVV10 converged them, and any other method is a single point on those. This sort of step missed our check against measurements. Against 3 measured activation energies of hydrides' and HCl's sticking on Si(001) and Ge(001), with zero-point terms added and the lowest of our mechanisms for each, r²SCAN+rVV10 was off by 0.33 eV on average (98% of their mean size), and too low in each. On the same structures the error was 0.26 eV (77%) in HSE06-D3(BJ), 0.21 eV (62%) in rev-vdW-DF2, 0.19 eV (57%) in RPBE. An apparent activation energy of sticking is only a rough measure of the saddle's energy from the gas. RPBE has no dispersion term, so can put a state that dispersion binds, as it does a large adsorbed molecule, far too high. The methods' agreement is therefore also counted without it."}], "members": [{"member": "at the two atoms of one dimer (bare Ge and bare Ge)", "r²SCAN+rVV10": 0.43, "HSE06-D3(BJ)": 0.38, "rev-vdW-DF2": 0.48, "RPBE": 0.61, "ωB97M-V on a cluster": 0.44}, {"member": "at the two atoms of one dimer (bare Si and bare Ge)", "r²SCAN+rVV10": 0.7, "HSE06-D3(BJ)": 0.79, "rev-vdW-DF2": 0.8, "RPBE": 0.59, "ωB97M-V on a cluster": 1.02}, {"member": "at the two atoms of one dimer (bare Si and bare Si)", "note": "Its own record lists a doubt.", "r²SCAN+rVV10": 0.59, "HSE06-D3(BJ)": 0.63, "rev-vdW-DF2": 0.62, "RPBE": 0.65, "ωB97M-V": 0.75}], "agreement": {"margin": 0.03, "all methods but RPBE and ωB97M-V on a cluster": {"on_each_member's_sign": {"agree": 3, "disagree": 0}, "on_each_pair's_order": {"agree": 3, "disagree": 0}}, "all methods": {"on_each_member's_sign": {"agree": 3, "disagree": 0}, "on_each_pair's_order": {"agree": 1, "disagree": 1, "too_close_to_tell": 1}}, "HSE06-D3(BJ) against r²SCAN+rVV10": {"on_each_member's_sign": {"agree": 3, "disagree": 0}, "on_each_pair's_order": {"agree": 3, "disagree": 0}, "mean_difference": 0.0267, "mean_absolute_difference_as_percent_of_the_mean_size": 10.5, "mean_absolute_difference_in_changes_between_members_as_percent_of_their_mean_size": 51.9}, "rev-vdW-DF2 against r²SCAN+rVV10": {"on_each_member's_sign": {"agree": 3, "disagree": 0}, "on_each_pair's_order": {"agree": 3, "disagree": 0}, "mean_difference": 0.06, "mean_absolute_difference_as_percent_of_the_mean_size": 10.5, "mean_absolute_difference_in_changes_between_members_as_percent_of_their_mean_size": 25.9}, "RPBE against r²SCAN+rVV10": {"on_each_member's_sign": {"agree": 3, "disagree": 0}, "on_each_pair's_order": {"agree": 1, "disagree": 1, "too_close_to_tell": 1}, "mean_difference": 0.0433, "mean_absolute_difference_as_percent_of_the_mean_size": 20.3, "mean_absolute_difference_in_changes_between_members_as_percent_of_their_mean_size": 107.4}, "ωB97M-V on a cluster against r²SCAN+rVV10": {"on_each_member's_sign": {"agree": 2, "disagree": 0}, "on_each_pair's_order": {"agree": 1, "disagree": 0}, "mean_difference": 0.165, "mean_absolute_difference_as_percent_of_the_mean_size": 29.2, "mean_absolute_difference_in_changes_between_members_as_percent_of_their_mean_size": 114.8}}}, {"quantity": "the largest rise on the whole way from the reactants to the products, any desorption included, in eV", "methods_and_checks": [{"for": ["at the two atoms of one dimer (bare Ge and bare Ge)", "at the two atoms of one dimer (bare Si and bare Ge)"], "about": "Plane-wave PAW DFT on slabs in the DFT code, with no zero-point terms. A learned potential proposed the structures, r²SCAN+rVV10 converged them, and any other method is a single point on those. This sort of step missed our check against measurements. Against 3 measured activation energies of hydrides' and HCl's sticking on Si(001) and Ge(001), with zero-point terms added and the lowest of our mechanisms for each, r²SCAN+rVV10 was off by 0.33 eV on average (98% of their mean size), and too low in each. On the same structures the error was 0.26 eV (77%) in HSE06-D3(BJ), 0.21 eV (62%) in rev-vdW-DF2, 0.19 eV (57%) in RPBE. An apparent activation energy of sticking is only a rough measure of the saddle's energy from the gas. RPBE has no dispersion term, so can put a state that dispersion binds, as it does a large adsorbed molecule, far too high. The methods' agreement is therefore also counted without it. A value “on a cluster” is a hybrid's on the slab, corrected to the named method on a cluster that is cut from it, and so isn't independent of that hybrid's."}, {"for": ["at the two atoms of one dimer (bare Si and bare Si)"], "about": "Plane-wave PAW DFT on slabs in the DFT code, with no zero-point terms. A learned potential proposed the structures, r²SCAN+rVV10 converged them, and any other method is a single point on those. This sort of step missed our check against measurements. Against 3 measured activation energies of hydrides' and HCl's sticking on Si(001) and Ge(001), with zero-point terms added and the lowest of our mechanisms for each, r²SCAN+rVV10 was off by 0.33 eV on average (98% of their mean size), and too low in each. On the same structures the error was 0.26 eV (77%) in HSE06-D3(BJ), 0.21 eV (62%) in rev-vdW-DF2, 0.19 eV (57%) in RPBE. An apparent activation energy of sticking is only a rough measure of the saddle's energy from the gas. RPBE has no dispersion term, so can put a state that dispersion binds, as it does a large adsorbed molecule, far too high. The methods' agreement is therefore also counted without it."}], "members": [{"member": "at the two atoms of one dimer (bare Ge and bare Ge)", "r²SCAN+rVV10": 0.43, "HSE06-D3(BJ)": 0.38, "rev-vdW-DF2": 0.48, "RPBE": 0.95, "ωB97M-V on a cluster": 0.44}, {"member": "at the two atoms of one dimer (bare Si and bare Ge)", "r²SCAN+rVV10": 0.7, "HSE06-D3(BJ)": 0.79, "rev-vdW-DF2": 0.8, "RPBE": 0.86, "ωB97M-V on a cluster": 1.02}, {"member": "at the two atoms of one dimer (bare Si and bare Si)", "note": "Its own record lists a doubt.", "r²SCAN+rVV10": 0.59, "HSE06-D3(BJ)": 0.63, "rev-vdW-DF2": 0.62, "RPBE": 0.81, "ωB97M-V": 0.75}], "agreement": {"margin": 0.03, "all methods but RPBE and ωB97M-V on a cluster": {"on_each_member's_sign": {"agree": 3, "disagree": 0}, "on_each_pair's_order": {"agree": 3, "disagree": 0}}, "all methods": {"on_each_member's_sign": {"agree": 3, "disagree": 0}, "on_each_pair's_order": {"agree": 1, "disagree": 2}}, "HSE06-D3(BJ) against r²SCAN+rVV10": {"on_each_member's_sign": {"agree": 3, "disagree": 0}, "on_each_pair's_order": {"agree": 3, "disagree": 0}, "mean_difference": 0.0267, "mean_absolute_difference_as_percent_of_the_mean_size": 10.5, "mean_absolute_difference_in_changes_between_members_as_percent_of_their_mean_size": 51.9}, "rev-vdW-DF2 against r²SCAN+rVV10": {"on_each_member's_sign": {"agree": 3, "disagree": 0}, "on_each_pair's_order": {"agree": 3, "disagree": 0}, "mean_difference": 0.06, "mean_absolute_difference_as_percent_of_the_mean_size": 10.5, "mean_absolute_difference_in_changes_between_members_as_percent_of_their_mean_size": 25.9}, "RPBE against r²SCAN+rVV10": {"on_each_member's_sign": {"agree": 3, "disagree": 0}, "on_each_pair's_order": {"agree": 1, "disagree": 2}, "mean_difference": 0.3, "mean_absolute_difference_as_percent_of_the_mean_size": 52.3, "mean_absolute_difference_in_changes_between_members_as_percent_of_their_mean_size": 133.3}, "ωB97M-V on a cluster against r²SCAN+rVV10": {"on_each_member's_sign": {"agree": 2, "disagree": 0}, "on_each_pair's_order": {"agree": 1, "disagree": 0}, "mean_difference": 0.165, "mean_absolute_difference_as_percent_of_the_mean_size": 29.2, "mean_absolute_difference_in_changes_between_members_as_percent_of_their_mean_size": 114.8}}}, {"quantity": "the saddle's energy from the gas, in eV", "methods_and_checks": [{"for": ["at the two atoms of one dimer (bare Ge and bare Ge)", "at the two atoms of one dimer (bare Si and bare Ge)"], "about": "Plane-wave PAW DFT on slabs in the DFT code, with no zero-point terms. A learned potential proposed the structures, r²SCAN+rVV10 converged them, and any other method is a single point on those. This sort of step missed our check against measurements. Against 3 measured activation energies of hydrides' and HCl's sticking on Si(001) and Ge(001), with zero-point terms added and the lowest of our mechanisms for each, r²SCAN+rVV10 was off by 0.33 eV on average (98% of their mean size), and too low in each. On the same structures the error was 0.26 eV (77%) in HSE06-D3(BJ), 0.21 eV (62%) in rev-vdW-DF2, 0.19 eV (57%) in RPBE. An apparent activation energy of sticking is only a rough measure of the saddle's energy from the gas. RPBE has no dispersion term, so can put a state that dispersion binds, as it does a large adsorbed molecule, far too high. The methods' agreement is therefore also counted without it. A value “on a cluster” is a hybrid's on the slab, corrected to the named method on a cluster that is cut from it, and so isn't independent of that hybrid's."}, {"for": ["at the two atoms of one dimer (bare Si and bare Si)"], "about": "Plane-wave PAW DFT on slabs in the DFT code, with no zero-point terms. A learned potential proposed the structures, r²SCAN+rVV10 converged them, and any other method is a single point on those. This sort of step missed our check against measurements. Against 3 measured activation energies of hydrides' and HCl's sticking on Si(001) and Ge(001), with zero-point terms added and the lowest of our mechanisms for each, r²SCAN+rVV10 was off by 0.33 eV on average (98% of their mean size), and too low in each. On the same structures the error was 0.26 eV (77%) in HSE06-D3(BJ), 0.21 eV (62%) in rev-vdW-DF2, 0.19 eV (57%) in RPBE. An apparent activation energy of sticking is only a rough measure of the saddle's energy from the gas. RPBE has no dispersion term, so can put a state that dispersion binds, as it does a large adsorbed molecule, far too high. The methods' agreement is therefore also counted without it."}], "members": [{"member": "at the two atoms of one dimer (bare Ge and bare Ge)", "r²SCAN+rVV10": -0.02, "HSE06-D3(BJ)": -0.26, "rev-vdW-DF2": 0.07, "RPBE": 0.95, "ωB97M-V on a cluster": -0.14}, {"member": "at the two atoms of one dimer (bare Si and bare Ge)", "r²SCAN+rVV10": 0.15, "HSE06-D3(BJ)": 0.04, "rev-vdW-DF2": 0.29, "RPBE": 0.86, "ωB97M-V on a cluster": 0.34}, {"member": "at the two atoms of one dimer (bare Si and bare Si)", "note": "Its own record lists a doubt.", "r²SCAN+rVV10": 0.14, "HSE06-D3(BJ)": -0.01, "rev-vdW-DF2": 0.22, "RPBE": 0.81, "ωB97M-V": 0.18}], "agreement": {"margin": 0.03, "all methods but RPBE and ωB97M-V on a cluster": {"on_each_member's_sign": {"agree": 1, "disagree": 1, "too_close_to_tell": 1}, "on_each_pair's_order": {"agree": 2, "disagree": 0, "too_close_to_tell": 1}}, "all methods": {"on_each_member's_sign": {"agree": 1, "disagree": 1, "too_close_to_tell": 1}, "on_each_pair's_order": {"agree": 0, "disagree": 2, "too_close_to_tell": 1}}, "HSE06-D3(BJ) against r²SCAN+rVV10": {"on_each_member's_sign": {"agree": 1, "disagree": 0, "too_close_to_tell": 2}, "on_each_pair's_order": {"agree": 2, "disagree": 0, "too_close_to_tell": 1}, "mean_difference": -0.167, "mean_absolute_difference_as_percent_of_the_mean_size": 161.3, "mean_absolute_difference_in_changes_between_members_as_percent_of_their_mean_size": 76.5}, "rev-vdW-DF2 against r²SCAN+rVV10": {"on_each_member's_sign": {"agree": 2, "disagree": 0, "too_close_to_tell": 1}, "on_each_pair's_order": {"agree": 2, "disagree": 0, "too_close_to_tell": 1}, "mean_difference": 0.103, "mean_absolute_difference_as_percent_of_the_mean_size": 100.0, "mean_absolute_difference_in_changes_between_members_as_percent_of_their_mean_size": 35.3}, "RPBE against r²SCAN+rVV10": {"on_each_member's_sign": {"agree": 2, "disagree": 0, "too_close_to_tell": 1}, "on_each_pair's_order": {"agree": 0, "disagree": 2, "too_close_to_tell": 1}, "mean_difference": 0.783, "mean_absolute_difference_as_percent_of_the_mean_size": 758.1, "mean_absolute_difference_in_changes_between_members_as_percent_of_their_mean_size": 176.5}, "ωB97M-V on a cluster against r²SCAN+rVV10": {"on_each_member's_sign": {"agree": 1, "disagree": 0, "too_close_to_tell": 1}, "on_each_pair's_order": {"agree": 1, "disagree": 0}, "mean_difference": 0.035, "mean_absolute_difference_as_percent_of_the_mean_size": 182.4, "mean_absolute_difference_in_changes_between_members_as_percent_of_their_mean_size": 182.4}}}, {"quantity": "the adsorption energy, in eV", "methods_and_checks": [{"for": ["at the two atoms of one dimer (bare Ge and bare Ge)", "at the two atoms of one dimer (bare Si and bare Ge)"], "about": "Plane-wave PAW DFT on slabs in the DFT code, with no zero-point terms. A learned potential proposed the structures, r²SCAN+rVV10 converged them, and any other method is a single point on those. This sort of step missed our check against measurements. Against 3 measured activation energies of hydrides' and HCl's sticking on Si(001) and Ge(001), with zero-point terms added and the lowest of our mechanisms for each, r²SCAN+rVV10 was off by 0.33 eV on average (98% of their mean size), and too low in each. On the same structures the error was 0.26 eV (77%) in HSE06-D3(BJ), 0.21 eV (62%) in rev-vdW-DF2, 0.19 eV (57%) in RPBE. An apparent activation energy of sticking is only a rough measure of the saddle's energy from the gas. RPBE has no dispersion term, so can put a state that dispersion binds, as it does a large adsorbed molecule, far too high. The methods' agreement is therefore also counted without it. A value “on a cluster” is a hybrid's on the slab, corrected to the named method on a cluster that is cut from it, and so isn't independent of that hybrid's."}, {"for": ["at the two atoms of one dimer (bare Si and bare Si)"], "about": "Plane-wave PAW DFT on slabs in the DFT code, with no zero-point terms. A learned potential proposed the structures, r²SCAN+rVV10 converged them, and any other method is a single point on those. This sort of step missed our check against measurements. Against 3 measured activation energies of hydrides' and HCl's sticking on Si(001) and Ge(001), with zero-point terms added and the lowest of our mechanisms for each, r²SCAN+rVV10 was off by 0.33 eV on average (98% of their mean size), and too low in each. On the same structures the error was 0.26 eV (77%) in HSE06-D3(BJ), 0.21 eV (62%) in rev-vdW-DF2, 0.19 eV (57%) in RPBE. An apparent activation energy of sticking is only a rough measure of the saddle's energy from the gas. RPBE has no dispersion term, so can put a state that dispersion binds, as it does a large adsorbed molecule, far too high. The methods' agreement is therefore also counted without it."}], "members": [{"member": "at the two atoms of one dimer (bare Ge and bare Ge)", "r²SCAN+rVV10": -0.44, "HSE06-D3(BJ)": -0.64, "rev-vdW-DF2": -0.42, "RPBE": 0.33, "ωB97M-V on a cluster": -0.58}, {"member": "at the two atoms of one dimer (bare Si and bare Ge)", "r²SCAN+rVV10": -0.55, "HSE06-D3(BJ)": -0.75, "rev-vdW-DF2": -0.51, "RPBE": 0.27, "ωB97M-V on a cluster": -0.68}, {"member": "at the two atoms of one dimer (bare Si and bare Si)", "note": "Its own record lists a doubt.", "r²SCAN+rVV10": -0.45, "HSE06-D3(BJ)": -0.64, "rev-vdW-DF2": -0.4, "RPBE": 0.16, "ωB97M-V": -0.57}], "agreement": {"margin": 0.03, "all methods but RPBE and ωB97M-V on a cluster": {"on_each_member's_sign": {"agree": 3, "disagree": 0}, "on_each_pair's_order": {"agree": 2, "disagree": 0, "too_close_to_tell": 1}}, "all methods": {"on_each_member's_sign": {"agree": 0, "disagree": 3}, "on_each_pair's_order": {"agree": 1, "disagree": 1, "too_close_to_tell": 1}}, "HSE06-D3(BJ) against r²SCAN+rVV10": {"on_each_member's_sign": {"agree": 3, "disagree": 0}, "on_each_pair's_order": {"agree": 2, "disagree": 0, "too_close_to_tell": 1}, "mean_difference": -0.197, "mean_absolute_difference_as_percent_of_the_mean_size": 41.0, "mean_absolute_difference_in_changes_between_members_as_percent_of_their_mean_size": 9.1}, "rev-vdW-DF2 against r²SCAN+rVV10": {"on_each_member's_sign": {"agree": 3, "disagree": 0}, "on_each_pair's_order": {"agree": 2, "disagree": 0, "too_close_to_tell": 1}, "mean_difference": 0.0367, "mean_absolute_difference_as_percent_of_the_mean_size": 7.6, "mean_absolute_difference_in_changes_between_members_as_percent_of_their_mean_size": 27.3}, "RPBE against r²SCAN+rVV10": {"on_each_member's_sign": {"agree": 0, "disagree": 3}, "on_each_pair's_order": {"agree": 1, "disagree": 1, "too_close_to_tell": 1}, "mean_difference": 0.733, "mean_absolute_difference_as_percent_of_the_mean_size": 152.8, "mean_absolute_difference_in_changes_between_members_as_percent_of_their_mean_size": 190.9}, "ωB97M-V on a cluster against r²SCAN+rVV10": {"on_each_member's_sign": {"agree": 2, "disagree": 0}, "on_each_pair's_order": {"agree": 1, "disagree": 0}, "mean_difference": -0.135, "mean_absolute_difference_as_percent_of_the_mean_size": 27.3, "mean_absolute_difference_in_changes_between_members_as_percent_of_their_mean_size": 9.1}}}, {"quantity": "the reaction energy, in eV", "methods_and_checks": [{"for": ["at the two atoms of one dimer (bare Ge and bare Ge)", "at the two atoms of one dimer (bare Si and bare Ge)"], "about": "Plane-wave PAW DFT on slabs in the DFT code, with no zero-point terms. A learned potential proposed the structures, r²SCAN+rVV10 converged them, and any other method is a single point on those. This sort of step missed our check against measurements. Against 3 measured activation energies of hydrides' and HCl's sticking on Si(001) and Ge(001), with zero-point terms added and the lowest of our mechanisms for each, r²SCAN+rVV10 was off by 0.33 eV on average (98% of their mean size), and too low in each. On the same structures the error was 0.26 eV (77%) in HSE06-D3(BJ), 0.21 eV (62%) in rev-vdW-DF2, 0.19 eV (57%) in RPBE. An apparent activation energy of sticking is only a rough measure of the saddle's energy from the gas. RPBE has no dispersion term, so can put a state that dispersion binds, as it does a large adsorbed molecule, far too high. The methods' agreement is therefore also counted without it. A value “on a cluster” is a hybrid's on the slab, corrected to the named method on a cluster that is cut from it, and so isn't independent of that hybrid's."}, {"for": ["at the two atoms of one dimer (bare Si and bare Si)"], "about": "Plane-wave PAW DFT on slabs in the DFT code, with no zero-point terms. A learned potential proposed the structures, r²SCAN+rVV10 converged them, and any other method is a single point on those. This sort of step missed our check against measurements. Against 3 measured activation energies of hydrides' and HCl's sticking on Si(001) and Ge(001), with zero-point terms added and the lowest of our mechanisms for each, r²SCAN+rVV10 was off by 0.33 eV on average (98% of their mean size), and too low in each. On the same structures the error was 0.26 eV (77%) in HSE06-D3(BJ), 0.21 eV (62%) in rev-vdW-DF2, 0.19 eV (57%) in RPBE. An apparent activation energy of sticking is only a rough measure of the saddle's energy from the gas. RPBE has no dispersion term, so can put a state that dispersion binds, as it does a large adsorbed molecule, far too high. The methods' agreement is therefore also counted without it."}], "members": [{"member": "at the two atoms of one dimer (bare Ge and bare Ge)", "r²SCAN+rVV10": -2.14, "HSE06-D3(BJ)": -2.34, "rev-vdW-DF2": -1.79, "RPBE": -1.18, "ωB97M-V on a cluster": -2.32}, {"member": "at the two atoms of one dimer (bare Si and bare Ge)", "r²SCAN+rVV10": -2.37, "HSE06-D3(BJ)": -2.57, "rev-vdW-DF2": -2.05, "RPBE": -1.44, "ωB97M-V on a cluster": -2.5}, {"member": "at the two atoms of one dimer (bare Si and bare Si)", "note": "Its own record lists a doubt.", "r²SCAN+rVV10": -2.64, "HSE06-D3(BJ)": -2.84, "rev-vdW-DF2": -2.4, "RPBE": -1.79, "ωB97M-V": -2.76}], "agreement": {"margin": 0.03, "all methods but RPBE and ωB97M-V on a cluster": {"on_each_member's_sign": {"agree": 3, "disagree": 0}, "on_each_pair's_order": {"agree": 3, "disagree": 0}}, "all methods": {"on_each_member's_sign": {"agree": 3, "disagree": 0}, "on_each_pair's_order": {"agree": 3, "disagree": 0}}, "HSE06-D3(BJ) against r²SCAN+rVV10": {"on_each_member's_sign": {"agree": 3, "disagree": 0}, "on_each_pair's_order": {"agree": 3, "disagree": 0}, "mean_difference": -0.2, "mean_absolute_difference_as_percent_of_the_mean_size": 8.4, "mean_absolute_difference_in_changes_between_members_as_percent_of_their_mean_size": 0.0}, "rev-vdW-DF2 against r²SCAN+rVV10": {"on_each_member's_sign": {"agree": 3, "disagree": 0}, "on_each_pair's_order": {"agree": 3, "disagree": 0}, "mean_difference": 0.303, "mean_absolute_difference_as_percent_of_the_mean_size": 12.7, "mean_absolute_difference_in_changes_between_members_as_percent_of_their_mean_size": 22.0}, "RPBE against r²SCAN+rVV10": {"on_each_member's_sign": {"agree": 3, "disagree": 0}, "on_each_pair's_order": {"agree": 3, "disagree": 0}, "mean_difference": 0.913, "mean_absolute_difference_as_percent_of_the_mean_size": 38.3, "mean_absolute_difference_in_changes_between_members_as_percent_of_their_mean_size": 22.0}, "ωB97M-V on a cluster against r²SCAN+rVV10": {"on_each_member's_sign": {"agree": 2, "disagree": 0}, "on_each_pair's_order": {"agree": 1, "disagree": 0}, "mean_difference": -0.155, "mean_absolute_difference_as_percent_of_the_mean_size": 6.9, "mean_absolute_difference_in_changes_between_members_as_percent_of_their_mean_size": 21.7}}}]}